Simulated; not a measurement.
{"formula": "SrMgNiF6", "space_group": "P-31c", "property": "vacancy", "of": {"defect": "Mg vacancy", "charge": 0}, "method": {"name": "r²SCAN+U (U = 2.4 eV on Ni) supercell, relaxed in a fixed cell", "program": "dft", "known_error": ""}, "notes": ["It is in a ferromagnetic supercell of 72 atoms that repeats every 10.4 Å.", "In the compound the chemical potential of Mg is at most its element's, and wherever it is lower, the vacancy costs less by as much.", "Only the neutral defect was calculated, though in a crystal with a gap a charged one may cost less.", "The remaining notes are on the crystal's structure and ground state.", "In our tests on five chlorides and bromides, the gap in r²SCAN with a U was up to 1.5 eV too narrow. We have tested no fluoride, whose gap may be several eV too narrow.", "r²SCAN+U can choose the wrong magnetic order, or give one to a crystal that really has none."], "caution": "Some of these results are doubtful; see the notes after them.", "values": {"formation_energy_with_its_atom_put_in_its_element_eV": 11.08, "element_as": "hcp Mg (space group P6_3/mmc)", "change_of_net_moment_muB": -2.0}, "structure": {"cell": {"a": 5.235, "c": 10.438}, "sites": [["Sr", "2b", 0, 0, 0], ["Mg", "2c", "1/3", "2/3", 0.25], ["Ni", "2d", "2/3", "1/3", 0.25], ["F", "12i", 0.0034, 0.3673, 0.1447]], "relaxed_in": "r²SCAN+U (U = 2.4 eV on Ni)", "starting_structure": "a calculated one from the Alexandria database"}, "ground_state": {"method": "r²SCAN+U", "program": "dft", "energy_above_hull_meV_per_atom": 18, "magnetic_order": "ferromagnetic", "kind_of_order_is_decided_in_this_method": false}, "notes_on_the_results": {"notes": ["Those differ slightly, which adds to the error of any difference between the runs, and can by itself fail a check.", "Relaxing moves the nearest atoms: 6 F by 0.21 to 0.36 Å outwards. The distances that shorten by 0.4 Å or more, to under 3.6 Å, are 1 F–Sr from 3.65 to 2.64 Å, 1 Ni–Sr from 3.99 to 3.51 Å, 1 F–Sr from 3.65 to 3.13 Å, 1 F–Sr from 3.65 to 3.25 Å, 1 F–Sr from 4.17 to 3.58 Å, 1 F–F from 3.33 to 2.86 Å and 1 more, which may include new bonds.", "The crystal's gap in r²SCAN+U is 5.54 eV, and the vacancy leaves 4.0 electrons in it, about 0.5 eV above the valence band, and 2.0 empty states in it, about 1.0 eV above the valence band, and 2.0 empty states in it, about 2.6 eV above the valence band, and 2.0 empty states in it, about 3.3 eV above the valence band. Further empty levels lie down to about 0.2 eV under the conduction band.", "If Mg's charge in the crystal is +2, as was assumed, its vacancy leaves two holes. A U can hold them on single atoms, so relaxations were started with them on chosen atoms, and with none chosen. In the lowest, they go mainly to 2 Ni at 3.0 Å from the empty site. The moment within those atoms' spheres is 0.9 μB, against 1.8 in the crystal. Of the three starts, two ended in that state. The start with none chosen ended with them partly on 1 Ni at 3.0 Å, 0.20 eV higher, and with a net moment of 18.0 μB in the cell against the lowest's 14.0. No start put a lone hole on a single anion. Other placements may be lower.", "A learned potential (PET-OMat) gave DFT its first guess. It also pushed the atoms around this vacancy to look for other minima, and the lowest that it reached in that way led DFT to the form that counts. Such a search can miss a still lower one. Two further starting structures for DFT had a new bond between two of the vacancy's anions. Those gave no clearly lower form. Also relaxed: the same site from its first guess, 0.07 eV higher (its largest move is F's 0.36 Å and its highest filled level lies about 0.9 eV above the valence band).", "The remaining notes are on the crystal's structure and ground state.", "The magnetic order is undecided, since the lowest states are too close to rank with confidence."]}, "run_times": {"this_property": ["The learned potential PET-OMat, relaxations of a supercell with a vacancy (71 atoms, 1 defect position): 66 s on 16 vCPUs (Intel Xeon).", "r²SCAN+U relaxation in a fixed cell, 12 runs (2×2×2 k-mesh, spin-polarised): from 45 s (72 atoms, 5 steps) to 6.7 min (71 atoms, 18 steps) on 16 vCPUs, summing to 36 min.", "r²SCAN+U single point, 2 runs (18 atoms, spin-polarised): 14 s (32 k-points) and 24 s (108 k-points) on 4 vCPUs (Intel Xeon).", "r²SCAN+U single point, 2 runs (71 atoms, 3×3×3 k-mesh, spin-polarised): 96 s to 2.4 min each on 16 vCPUs (AMD EPYC).", "r²SCAN+U relaxation in a fixed cell (71 atoms, 2×2×2 k-mesh, spin-polarised, 7 steps): 19 min on 16 vCPUs (Intel Xeon).", "Together these used 16 vCPU-hours.", "Its runs, timed or not, include those on the perfect crystal, but not any shared ones behind its element's energy."]}}